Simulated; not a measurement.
{"formula": "CsOH·3H2O", "space_group": "P2_1/c", "property": "surface energy and band edges", "of": {"face": "(1 0 -1)", "termination": "H, with CsH at 0.40 Å beneath it as cut"}, "method": {"name": "r²SCAN+rVV10 on a slab, with HSE06 for the band edges that are marked so", "program": "dft", "known_error": "In our tests on ten faces, ionisation energies were on average 0.4 eV off in HSE06 and 0.8 in r²SCAN, and up to 1.1 and 1.7 too low (MgO), and seven faces' affinities 0.3 and 0.4 eV off on average, and up to 0.9 and 1.2; the surface energy is untested."}, "notes": ["The band edges are the crystal's own, and leave out the face's states in the gap.", "Layers, chains or molecules can stay where the learned potential left them, with forces under the limit, so the outer atoms' moves are unsure.", "The cut parts a slightly buckled plane of atoms, and a face that ends in the whole plane can have very different values.", "The slab is bare and stoichiometric. A learned potential (PET-OMat) chose its cut and starting positions, from which r²SCAN+rVV10 relaxed it, with its middle held. A reconstruction may have been missed.", "The remaining notes are on the crystal's structure and ground state.", "The gap in r²SCAN+rVV10 is typically 20 to 30% too narrow, by our tests."], "caution": "Some of these results are doubtful; see the notes after them.", "structure": {"cell": {"a": 8.597, "b": 5.923, "c": 12.125, "beta": 127.78}, "sites": [["Cs", "4e", 0.1822, 0.1578, 0.2428], ["O", "4e", 0.002, 0.7067, 0.0973], ["O", "4e", 0.2696, 0.6281, 0.4361], ["O", "4e", 0.3042, 0.5345, 0.111], ["O", "4e", 0.4957, 0.1831, 0.1369], ["H", "4e", 0.1129, 0.1207, 0.4807], ["H", "4e", 0.1152, 0.6448, 0.1048], ["H", "4e", 0.3013, 0.6491, 0.0518], ["H", "4e", 0.3419, 0.5129, 0.5102], ["H", "4e", 0.3532, 0.6577, 0.4073], ["H", "4e", 0.4294, 0.6295, 0.263], ["H", "4e", 0.4235, 0.1724, 0.6268]], "relaxed_in": "r²SCAN+rVV10", "starting_structure": "a measured one from the Crystallography Open Database", "slab": {"atoms": 144, "thickness_A": 25.6, "surface_cell": {"a": 5.92, "b": 9.65, "gamma": 90.0}}}, "values": {"surface_energy_J_per_m2": 0.3, "ionisation_energy_eV": 6.0, "electron_affinity_eV": 0.66, "ionisation_energy_hse06_eV": 6.8, "electron_affinity_hse06_eV": 0.29, "filled_surface_states_above_valence_top_eV": 0.38, "tensile_surface_stress_averaged_over_directions_N_per_m": 0.3, "outer_atoms_move_out_from_slab_middle_A": {"H": -0.98}}, "ground_state": {"method": "r²SCAN+rVV10", "program": "dft", "energy_above_hull_meV_per_atom": 0, "magnetic_order": "none"}, "notes_on_the_results": {"notes": ["Relaxing forms new O–H bonds of 1.02 Å in place of severed ones.", "It moves H atoms by up to 2.0 Å, so the values are of a face that has rearranged, and may no longer end as it was cut.", "The cut breaks 3.5 Cs–O (3.27 Å) and 3.5 O–H (0.99 Å) bonds per nm², besides 17.5 Cs–O (3.49 to 3.81 Å) contacts and 3.5 H···O (1.69 Å) hydrogen bonds, for the two new faces together.", "Another cut of this face gives 0.3 J/m².", "The remaining notes are on the crystal's structure and ground state.", "Its volume ends 6% smaller than in the measured structure from which it began. The calculation leaves out thermal and zero-point expansion."]}, "run_times": {"this_property": ["The learned potential PET-OMat, first guess at the structure, which DFT may not use (48 atoms): 25 s on 4 vCPUs (Intel Xeon).", "The learned potential PET-OMat, screening and relaxations of candidate slabs, 4 runs: from 6.4 min (at most 128 atoms, 1 face) to 23 min (at most 200 atoms, 8 faces) on 16 vCPUs (AMD EPYC), summing to 56 min.", "r²SCAN+rVV10 relaxation in a fixed cell, 14 runs (6 k-points, cell with vacuum): from 46 s (96 atoms, 13 steps) to 2.5 min (144 atoms, 9 steps) on 16 vCPUs, summing to 18 min.", "r²SCAN+rVV10 single point, 26 runs: from 11 s (96 atoms, 6 k-points, cell with vacuum) to 81 s (144 atoms, 8 k-points, cell with vacuum) on 16 vCPUs, summing to 15 min.", "r²SCAN+rVV10 single point with band energies, 9 runs: from 4 s (48 atoms, 18 k-points, bands at 1 k-point) to 3.0 min (144 atoms, 8 k-points, bands at 18 k-points, cell with vacuum) on 16 vCPUs, summing to 15 min.", "HSE06 single point with band energies (48 atoms, 12 k-points, bands at 2 k-points): 22 s on 16 vCPUs (AMD EPYC).", "HSE06 single point, 7 runs (96 atoms, cell with vacuum): from 41 s (3 k-points) to 4.2 min (6 k-points) on 16 vCPUs, summing to 15 min.", "Together these used 32 vCPU-hours.", "These runs were for 7 cuts of its faces together."]}}